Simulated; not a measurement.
{"formula": "Na3Sc3RhO8", "space_group": "R-3m", "property": "relaxed structure and formation energy", "method": {"name": "r²SCAN", "program": "dft", "known_error": "On oxides and halides in our tests, it missed measured formation enthalpies by 0.07 eV per atom and volumes by 1% on average. Its competing phases and elements may have used any of our builds. Put on one zero, their energies agreed within 0.13 meV per atom in nine of ten, but about one magnetic run in fifty ended in another state."}, "notes": ["A learned potential took the relaxation's first steps, and DFT finished it. No distortion of lower symmetry was looked for, except any that an order of spins or orbitals brings, so the crystal may be unstable against one.", "The hull is built from a list of measured and predicted phases of these elements, in the same method. Most of those were relaxed by a learned potential and then loosely by DFT, which in a few left the potential's cell as it was.", "In our tests the cohesive energies of 22 transition metals missed by 0.4 eV per atom on average, and a compound carries its elements' errors in proportion.", "A label such as O1 counts that element's sites, in the structure's order.", "The formation energy is relative to bcc Na, hcp Sc (ferromagnetic in r²SCAN, unlike the real metal; the moments lower that metal by about 40 meV per Sc atom), fcc Rh and O₂ molecules.", "Our list of phases has no other structure of this formula, so none was compared.", "Its gap is called direct or indirect in the zone of the magnetic cell, which is twice as large as the crystal's primitive cell and folds its bands.", "The calculation leaves out spin–orbit coupling, which is strong on Rh, and can change or remove the moments, and with them the order and any gap.", "r²SCAN can choose the wrong magnetic order, or give one to a crystal that really has none."], "caution": "Some of these results are doubtful; see the notes after them.", "values": {"formation_energy_eV_per_atom": -2.653, "energy_above_hull_meV_per_atom": 29, "cohesive_energy_eV_per_atom": 5.55, "band_gap_eV": 0.19, "gap_is_direct": true, "least_direct_gap_eV": 0.19, "density_g_per_cm3": 3.95, "volume_Å3_per_atom": 12.18, "magnetic_order": "antiferromagnetic", "kind_of_order_is_decided_in_this_method": false, "net_moment_μB_per_formula_unit": 0.0, "dimensions_of_bonding": 3, "is_polar": false, "nearest_neighbours_Å": {"Rh–O": 2.03, "Sc–O": 2.1, "Na–O": 2.41}, "neighbours": {"Na": "6 O (4 at 2.41 and 2 at 2.42 Å) [NaO₆ octahedron, angles 77 to 103°]", "Sc": "6 O (2 at 2.10 and 4 at 2.13 Å) [ScO₆ octahedron, angles 81 to 99°]", "Rh": "6 O at 2.03 Å [RhO₆ octahedron, angles 85 to 95°]", "O1": "3 Sc at 2.10 Å and 3 Na at 2.42 Å", "O2": "1 Rh at 2.03 Å, 2 Sc at 2.13 Å and 2 Na at 2.41 Å"}, "shortest_distances_of_other_pairs_Å": {"Na–Na": 3.12, "Sc–Sc": 3.12, "Sc–Rh": 3.12, "Na–Sc": 3.26, "Na–Rh": 3.26}, "lowest_mixture_of_other_formulas": [{"formula": "NaScO2", "space_group": "R-3m", "share_of_atoms": 0.8, "formation_energy_eV_per_atom": -3.114, "structure_is_from": "the Materials Project"}, {"formula": "RhO2", "space_group": "P4_2/mnm", "share_of_atoms": 0.2, "formation_energy_eV_per_atom": -0.956, "structure_is_from": "the Materials Project"}], "energy_above_that_mixture_meV_per_atom": 29}, "structure": {"cell": {"a": 6.235, "c": 16.273}, "sites": [["Na", "9d", 0.5, 0, 0.5], ["Sc", "9e", 0.5, 0, 0], ["Rh", "3a", 0, 0, 0], ["O", "6c", 0, 0, 0.2664], ["O", "18h", 0.1598, 0.8402, 0.066]], "relaxed_in": "r²SCAN", "before_relaxation": {"source": "a calculated one from the Alexandria database", "space_group": "R-3m", "cell": {"a": 6.287, "c": 16.557}, "sites": [["Na", "9d", 0.5, 0, 0.5], ["Sc", "9e", 0.5, 0, 0], ["Rh", "3a", 0, 0, 0], ["O", "6c", 0, 0, 0.2668], ["O", "18h", 0.1609, 0.8391, 0.0659]]}}, "notes_on_the_results": {"notes": ["Through its 6 O, Na shares edges with 4 Na, 4 Sc and 2 Rh, and corners with 6 Sc. Through its 6 O, Sc shares edges with 4 Na, 4 Sc and 2 Rh, and corners with 6 Na. Through its 6 O, Rh shares edges with 6 Na and 6 Sc.", "The magnetic order is undecided, since the lowest states are too close to rank with confidence.", "In its magnetic order, a distortion strains the crystal by up to 0.6% and shifts atoms by up to 0.03 Å, which is averaged out in the structure that is given. Before that averaging, Rh has 6 O (4 at 2.01 and 2 at 2.08 Å).", "Without a U, the gap in r²SCAN of a compound with moments on an open d shell can be several times too narrow."]}, "run_times": {"relaxation_and_ground_state": ["The learned potential PET-MAD, first guess at the structure, which DFT may not use (15 atoms): 9 s on 4 vCPUs (AMD EPYC).", "r²SCAN single point, 7 runs (15 atoms): from 9 s (162 k-points, light settings) to 30 s (100 k-points, spin-polarised, light settings) on 4 vCPUs (Intel Xeon), summing to 2.5 min.", "r²SCAN single point, 7 runs (spin-polarised): from 24 s (30 atoms, 81 k-points, light settings) to 46 s (30 atoms, 256 k-points) on 16 vCPUs, summing to 3.5 min.", "r²SCAN relaxation, 4 runs (spin-polarised): from 38 s (15 atoms, 6×6×6 k-mesh, 5 steps) to 2.0 min (30 atoms, 64 k-points, 8 steps) on 16 vCPUs (Intel Xeon), summing to 4.1 min.", "r²SCAN single point with band energies, 2 runs (30 atoms, 256 k-points, spin-polarised): 1.8 min (bands at 34 k-points) and 3.9 min (bands at 140 k-points) on 16 vCPUs (Intel Xeon).", "Together these used 3.7 vCPU-hours."]}}